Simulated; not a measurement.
{"formula": "C6H4BClF3NO2", "space_group": "C2/c", "property": "electric field gradients and quadrupole couplings", "method": {"name": "r²SCAN+rVV10", "program": "dft", "known_error": "In our tests on 74 crystals, 83 quadrupole couplings of various elements lay typically 10% from the measured ones, and within 25% four times in five, though small ones can be far off."}, "notes": ["The gradients are for atoms at rest. Vzz is the tensor's principal value of largest size. A coupling is the size of eQVzz/h, for the isotope's tabulated quadrupole moment Q (Stone, IAEA, INDC(NDS)-0833, 2021). A site's number counts its element's sites in the structure's order.", "Our tests had no ²H, and no ¹⁴N in a molecule. Where water or a CH₃, NH₃ or NH₄ group turns, a measured coupling is an average, and can be far smaller.", "The remaining notes are on the crystal's structure and ground state.", "In a crystal of molecules, the gap in r²SCAN+rVV10 was typically 35 to 45% narrower than by G₀W₀ in our tests."], "structure": {"cell": {"a": 22.692, "b": 7.721, "c": 9.295, "beta": 93.55}, "sites": [["C", "8f", 0.0336, 0.2392, 0.071], ["C", "8f", 0.0891, 0.1775, 0.1519], ["C", "8f", 0.095, 0.0016, 0.1806], ["C", "8f", 0.1318, 0.2944, 0.208], ["C", "8f", 0.1784, 0.0485, 0.3232], ["C", "8f", 0.1778, 0.2249, 0.2964], ["H", "8f", 0.0629, 0.092, 0.638], ["H", "8f", 0.1255, 0.4914, 0.473], ["H", "8f", 0.1407, 0.28, 0.7963], ["H", "8f", 0.2115, 0.3071, 0.3476], ["B", "8f", 0.131, 0.4992, 0.1871], ["O", "8f", 0.1243, 0.4185, 0.5592], ["O", "8f", 0.1402, 0.4086, 0.8114], ["N", "8f", 0.1393, 0.0622, 0.7655], ["Cl", "8f", 0.2321, 0.0385, 0.9431], ["F", "8f", 0.0123, 0.1329, 0.4068], ["F", "8f", 0.0179, 0.3973, 0.1135], ["F", "8f", 0.038, 0.2458, 0.9269]], "relaxed_in": "r²SCAN+rVV10", "starting_structure": "a measured one from the Crystallography Open Database"}, "values": {"sites": {"C1": {"Vzz_1e21_V_per_m2": -3.94, "asymmetry": 0.06}, "C2": {"Vzz_1e21_V_per_m2": -1.71, "asymmetry": 0.79}, "C3": {"Vzz_1e21_V_per_m2": 3.14, "asymmetry": 0.79}, "C4": {"Vzz_1e21_V_per_m2": 4.46, "asymmetry": 0.5}, "C5": {"Vzz_1e21_V_per_m2": -2.94, "asymmetry": 0.33}, "C6": {"Vzz_1e21_V_per_m2": 2.67, "asymmetry": 0.33}, "H1": {"Vzz_1e21_V_per_m2": 2.78, "asymmetry": 0.08, "isotope": "2H", "quadrupole_coupling_size_MHz": 0.192, "highest_NQR_line_MHz": 0.148}, "H2": {"Vzz_1e21_V_per_m2": 3.34, "asymmetry": 0.08, "isotope": "2H", "quadrupole_coupling_size_MHz": 0.231, "highest_NQR_line_MHz": 0.178}, "H3": {"Vzz_1e21_V_per_m2": 2.6, "asymmetry": 0.08, "isotope": "2H", "quadrupole_coupling_size_MHz": 0.179, "highest_NQR_line_MHz": 0.138}, "H4": {"Vzz_1e21_V_per_m2": 2.84, "asymmetry": 0.07, "isotope": "2H", "quadrupole_coupling_size_MHz": 0.196, "highest_NQR_line_MHz": 0.151}, "B": {"Vzz_1e21_V_per_m2": 3.0, "asymmetry": 0.08, "isotope": "11B", "quadrupole_coupling_size_MHz": 2.94, "highest_NQR_line_MHz": 1.47}, "O1": {"Vzz_1e21_V_per_m2": 10.2, "asymmetry": 0.26, "isotope": "17O", "quadrupole_coupling_size_MHz": 6.3, "highest_NQR_line_MHz": 1.87}, "O2": {"Vzz_1e21_V_per_m2": 8.86, "asymmetry": 0.24, "isotope": "17O", "quadrupole_coupling_size_MHz": 5.48, "highest_NQR_line_MHz": 1.63}, "N": {"Vzz_1e21_V_per_m2": -8.26, "asymmetry": 0.09, "isotope": "14N", "quadrupole_coupling_size_MHz": 4.08, "highest_NQR_line_MHz": 3.16}, "Cl": {"Vzz_1e21_V_per_m2": 34.5, "asymmetry": 0.19, "Vzz_axis": "towards a neighbouring C", "isotope": "35Cl", "quadrupole_coupling_size_MHz": 68.2, "highest_NQR_line_MHz": 34.3}, "F1": {"Vzz_1e21_V_per_m2": 27.3, "asymmetry": 0.04}, "F2": {"Vzz_1e21_V_per_m2": 27.5, "asymmetry": 0.04}, "F3": {"Vzz_1e21_V_per_m2": 27.4, "asymmetry": 0.05}}}, "ground_state": {"method": "r²SCAN+rVV10", "program": "dft", "energy_above_hull_meV_per_atom": 339, "magnetic_order": "none"}, "notes_on_the_results": {"notes": ["By Löwdin's projections, Cl's p orbital along the axis of Vzz holds 1.27 electrons, and the two across it 1.92 each on average. These counts move charge from anions to cations, so they compare only between sites with like neighbours, and to about 0.03 electron. In our tests such counts followed large changes of a gradient, but not always those of about 10%.", "The remaining notes are on the crystal's structure and ground state.", "Its volume ends 7% smaller than in the measured structure from which it began. The calculation leaves out thermal and zero-point expansion."]}, "run_times": {"this_property": ["r²SCAN+rVV10 single point with electric field gradients (72 atoms, 50 k-points): 46 s on 16 vCPUs (Intel Xeon).", "r²SCAN+rVV10 single point (72 atoms, 50 k-points): 59 s on 16 vCPUs (Intel Xeon).", "Together these used 28 vCPU-minutes."]}}